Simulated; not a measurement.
{"formula": "CsFeInH6", "space_group": "P312", "property": "orbital make-up of the electronic states", "method": {"name": "r²SCAN, with Löwdin's projections of the states", "program": "our DFT code", "known_error": "In our tests on 61 crystals, our DFT code and VASP agreed within 0.05 eV on a centre and 1 point on a share nine times in ten, but another choice of orbitals often changes a share by 10 to 60% of itself, and typically moves a centre by 0.1 eV, or by 0.3 for an early metal's d and 0.7 for a metal's p."}, "notes": ["Our DFT code projects the states on free atoms' orbitals, made orthogonal by Löwdin's method, and our own script averages over energy, so counts and shares are approximate.", "A shell's centre is the mean energy of the middle 80% of its filled states, over all its element's atoms, and its marks are the means around their 10% and 90% points. Its count includes its share of the bonds, so a formally empty shell has one too.", "Energies are from the valence-band top, and states are counted down to −12 eV, or −17 for Cs 5p, In 5s and In 5p. A shell may have gaps between its marks, so its centre is a mean and needn't be a level. Weight in a distant band can pull a mark far out, and the centre too.", "The shares of the highest filled and the lowest empty state are means over any states that are degenerate with them. Those within 0.3 eV can differ, since a flatter band nearby can outweigh that state.", "The rest of the states lies in shells that aren't named, such as most elements' outer s, or in no orbital, as between the atoms. Most metals' empty p shells aren't projected on, so their neighbours' counts and shares take in part of that weight.", "The empty d shell of Cs isn't projected on, so the other atoms' shares take in part of that weight.", "These states are calculated without spin–orbit coupling, which would split Cs 5p and In 5p.", "The remaining notes are on the crystal's structure and ground state.", "The gap in r²SCAN is typically 20 to 30% too narrow, by our tests.", "r²SCAN puts the magnetic metals Cr, Fe and Co too low in energy beside many of their compounds, so this crystal's energy above the hull may be too high."], "values": {"filled_shells": {"Cs 5p": {"electrons_per_atom": 5.9, "centre_eV": -9.45, "lower_mark_eV": -9.8, "upper_mark_eV": -8.6}, "Fe 3d": {"electrons_per_atom": 7.2, "centre_eV": -0.9, "lower_mark_eV": -3.6, "upper_mark_eV": -0.1}, "In 5s": {"electrons_per_atom": 1.0, "centre_eV": -6.0, "lower_mark_eV": -8.3, "upper_mark_eV": -1.9}, "In 5p": {"electrons_per_atom": 1.7, "centre_eV": -3.92, "lower_mark_eV": -7.2, "upper_mark_eV": -1.2}, "H 1s": {"electrons_per_atom": 1.2, "centre_eV": -3.73, "lower_mark_eV": -7.3, "upper_mark_eV": -2.0}}, "shares_within_0.3_eV_of_the_valence_band_top_percent": {"Fe 3d": 92, "In 5p": 3, "H 1s": 3, "the rest": 3}, "shares_within_0.3_eV_of_the_conduction_band_bottom_percent": {"In 5p": 40, "Fe 3d": 33, "H 1s": 4, "In 5s": 2, "the rest": 21}, "shares_of_the_highest_filled_state_percent": {"Fe 3d": 96, "In 5p": 2, "the rest": 3}, "shares_of_the_lowest_empty_state_percent": {"In 5p": 38, "Fe 3d": 28, "H 1s": 1, "the rest": 33}}, "structure": {"cell": {"a": 4.571, "c": 6.612}, "sites": [["Cs", "1a", 0, 0, 0], ["Fe", "1d", "1/3", "2/3", 0.5], ["In", "1f", "2/3", "1/3", 0.5], ["H", "6l", 0.0875, 0.3872, 0.3482]], "relaxed_in": "r²SCAN", "starting_structure": "a calculated one from the Alexandria database"}, "ground_state": {"method": "r²SCAN", "program": "our DFT code", "energy_above_hull_meV_per_atom": 45, "magnetic_order": "none"}, "notes_on_the_results": {"notes": ["The highest energy at which Cs 5p holds most of the states is −9.22 eV, and the next band begins 0.40 eV above that."]}, "run_times": {"this_property": ["Our DFT code, r²SCAN single point with density of states (9 atoms, 196 k-points, 1,764-point k-mesh for the density of states): 6 s on 16 vCPUs (AMD EPYC)."]}}